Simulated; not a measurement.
{"material": "amorphous Si₂N₂O", "defect": "interstitial Li", "method": "These results are calculated by density functional theory, in the hybrid HSE06 unless a key names another functional. The film is modelled by 6 periodic cells, with no surface, which were chosen from 32 for a low energy, a wide gap and few dangling bonds. First the learned potential PET-MAD-S 1.6 quenched 1 from the melt at about 60 K/ps, with springs to keep hot anions from pairing; learned NEP potentials quenched 5 from the melt at about 4 K/ps and a chosen density, with springs against gas molecules, and the learned PET-MAD-S 1.6 annealed those. r²SCAN then aged each by keeping whichever of over 100 local disturbances lowered it, and r²SCAN+rVV10 relaxed it to zero stress. Plain r²SCAN then relaxed its atoms once more. Each site is a random hollow of a cell. The film only relaxes about the defect, and isn't melted or annealed with it, so an impurity that was there during growth may be bonded otherwise. The search can move the defect by a bond or more, and to another place at each charge. Our plane-wave PAW DFT code relaxed each charge at fixed volume and spin, first in r²SCAN (500 eV) from distorted starts and from the neighbouring charges' structures, and then in HSE06 (450 eV) from the best of those, at the k-point (¼, ¼, ¼), with Γ too for the band edges. Spin–orbit coupling and zero-point motion are left out. Charged cells have Kumagai and Oba's correction, and vertical levels that of Gake et al., both in our own code, with the film's dielectric constants from perturbation theory in r²SCAN, at Γ in one to three of its cells.", "known_error": "In our tests, mostly on vacancies, H and main-group guests in oxides and nitrides, a site's thermodynamic level in HSE06 moved by 0.05 eV in VASP at the same structures (root mean square), by 0.2 in a cell four times as large, and by 0.2 with 60% more starts, which moved a mean of six sites by 0.1. Most hardly moved, and a few by 1 eV or more. Those starts moved HSE06's vertical levels by 0.4 eV, and formation energies in both HSE06 and r²SCAN by 0.2, apart from two sites in Si₃N₄. Where we compared them, HSE06's gaps of such cells lay from about 1.5 eV under measured ones (SiO₂ and AlN) to about 1 over (Nb₂O₅), so whether a level near an edge is in a real film's gap isn't settled.", "check_against_measurements": "We found no measured level of an identified defect in an amorphous nitride. In HSE06, eleven vertical levels in amorphous oxides were 0.9 eV from measured absorption, photoemission and detrapping energies (root mean square), which misses our bar of 0.6, though an absorption also has the attraction that these leave out. The error in a change was 1.2 eV, against 2.1 for predicting none. HSE06's thermodynamic levels in two silicate glasses failed against redox potentials in melts: under 80% of pairs were in order, and changes were worse than predicting none. A melt compensates each charge and these cells don't, and the errors follow the defect's charge, by about 1 eV for each unit.", "definitions": "A level is the Fermi level at which two relaxed charges are equal in energy, whatever barrier lies between them. A vertical level keeps the atoms of its first charge, and has no attraction between electron and hole. Each method's edges are its own highest filled and lowest empty levels of the same cell with nothing added. They can be tail states, and they and the film's own traps can lie on the miscoordinated atoms that a fast quench leaves. U is the level at which a charge gains an electron less that at which it loses one. It is given only at sites where every carrier is on or beside the defect, and the spin on the Li changes in both steps with no bond between anions made or broken, so its mean needn't be the difference of the mean levels. A carrier counts as spread if under about half of it lies in a sphere of 15 atoms' volume. So small a cell can't hold a shallow, hydrogen-like state. A state with no unpaired electron is spin-restricted. Each method has its own state of each charge, which is the lowest that it found, except that one with a spread carrier has to be 0.7 eV lower to count, and one with a carrier trapped elsewhere 0.5 eV. Charges that weren't tried can be lower, as the film itself can trap further carriers. A bond is any contact within 0.45 Å of the covalent radii's sum that no third atom bridges at over 80°. Formation energies have the Fermi level at the method's own valence edge, and exchange atoms with bcc Li. They leave out what the glass itself gained, where undoing the defect shows a gain. If the Li held all the change, its formal valence would be the charge.", "charges_tried": ["+1", "0"], "sites": 6, "levels": [{"charges": "+1/0", "above_valence_edge_in_hse06_ev": {"mean": 3.6, "standard_deviation": 0.35, "sites": 6}, "below_conduction_edge_in_hse06_ev": {"mean": 1.09, "standard_deviation": 0.38, "sites": 6}, "above_valence_edge_by_site_in_hse06_ev": [3.82, 3.77, 3.58, 3.56, 3.9, 2.95], "above_valence_edge_where_all_carriers_are_on_or_beside_the_defect_in_hse06_ev": {"mean": 3.58, "sites": 1}, "above_valence_edge_in_r2scan_ev": {"mean": 2.86, "standard_deviation": 0.35, "sites": 6}, "notes_on_hse06": ["At 5 of the 6 sites a carrier lies mainly on the film's atoms beyond the defect's first neighbours at charge 0, in a trap that the film has anyway or that the defect made.", "At 1 of the 6 sites the spin changes on the atoms beside the Li, and hardly on the Li itself."]}], "vertical_levels": [{"from_charge": "0", "to_charge": "+1", "above_valence_edge_in_hse06_ev": {"mean": 1.23, "sites": 1}, "below_conduction_edge_in_hse06_ev": {"mean": 3.01, "sites": 1}, "above_valence_edge_by_site_in_hse06_ev": [null, null, 1.23, null, null, null], "notes_on_hse06": ["At 5 of the 6 sites there is no value, as a carrier lay away from the defect, the orbital nearest the gap wasn't the defect's, the changed state wasn't found on it, or a calculation failed. The mean leaves such sites out."]}], "states_in_hse06": [{"charge": "+1", "sites_where_it_is_the_lowest_of_the_charges_tried_somewhere_in_the_gap": 6, "sites_by_unpaired_electrons": {"0": 6}, "bonds_of_the_added_Li": {"N": {"mean_number": 2.3, "mean_length_angstrom": 2.17}, "O": {"mean_number": 1.0, "mean_length_angstrom": 2.03}}, "formation_energy_in_r2scan_ev": {"mean": -2.85, "standard_deviation": 0.54, "sites": 6}}, {"charge": "0", "sites_by_where_its_carriers_lie": {"some trapped elsewhere in the film": 5, "on or beside the defect": 1}, "sites_where_it_is_the_lowest_of_the_charges_tried_somewhere_in_the_gap": 6, "sites_by_unpaired_electrons": {"1": 6}, "sites_by_element_with_most_spin": {"Si": 6}, "the_guests_spin_and_bonds_are_of": "the 1 of these sites with no carrier elsewhere", "spin_on_the_added_Li_where_the_state_has_unpaired_electrons": {"mean": 0.08, "sites": 1}, "bonds_of_the_added_Li": {"O": {"mean_number": 2.0, "mean_length_angstrom": 2.21}, "N": {"mean_number": 2.0, "mean_length_angstrom": 2.2}}, "formation_energy_in_r2scan_ev": {"mean": 0.01, "standard_deviation": 0.62, "sites": 6}}], "film": {"cells": 6, "atoms_in_a_cell": {"N": 44, "O": 22, "Si": 44}, "atoms_of_all_its_cells_by_number_of_bonds_in_r2scan": {"N": {"2": 3, "3": 257, "4": 4}, "O": {"2": 128, "3": 4}, "Si": {"4": 259, "5": 5}}, "density_in_r2scan_rvv10_g_per_cm3": 2.84, "static_dielectric_constant_in_r2scan": 6.31, "electronic_dielectric_constant_in_r2scan": 3.33, "gap_in_hse06_ev": 4.68, "gap_in_r2scan_ev": 3.73, "cells_found_to_trap_one_hole_stably_with_nothing_added_in_hse06": "6 of 6", "level_of_that_hole_above_valence_edge_in_hse06_ev": {"mean": 0.44, "standard_deviation": 0.3, "sites": 6}, "cells_found_to_trap_one_electron_stably_with_nothing_added_in_hse06": "6 of 6", "level_of_that_electron_above_valence_edge_in_hse06_ev": {"mean": 3.75, "standard_deviation": 0.5, "sites": 6}}, "run_times": ["a batch of r²SCAN relaxations in our DFT code, 55 runs (110 to 111 atoms): 11 to 736 s each on 16 vCPUs (AMD EPYC, Intel Xeon).", "a batch of r²SCAN single points in our DFT code, 6 runs (110 atoms): 8 to 13 s each on 16 vCPUs (AMD EPYC).", "a batch of HSE06 relaxations in our DFT code, 24 runs (110 to 111 atoms): 58 to 590 s each on 16 vCPUs (AMD EPYC).", "a batch of HSE06 single points in our DFT code, 7 runs (110 to 111 atoms): 23 to 79 s each on 16 vCPUs (AMD EPYC)."]}